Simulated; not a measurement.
{"material": "Si₀.₁₂₅Ge₀.₈₇₅/Si₀.₂₅Ge₀.₇₅ on Si₀.₂₅Ge₀.₇₅(110)", "family": "junctions of silicon, germanium and tin", "design": {"substrate": "Si0.25Ge0.75", "face": "110", "first": "Si0.125Ge0.875", "second": "Si0.25Ge0.75"}, "junction": "Si₀.₁₂₅Ge₀.₈₇₅/Si₀.₂₅Ge₀.₇₅ on Si₀.₂₅Ge₀.₇₅(110)", "substrate": "Si0.25Ge0.75", "face": "110", "method": "VASP. Each layer is strained to the substrate's lattice and relaxed in r²SCAN+rVV10. Its band edges are HSE06's, plus the shift that spin–orbit coupling gives the valence edge in r²SCAN. A superlattice of the two, relaxed in r²SCAN, lines them up. An alloy's conduction edge is the centre of its lowest unfolded valley. Its valence edge comes from the centre of its cell's three top levels, split again by the standard three-band formula, with its parents' calculated splitting under this strain and the cell's own strength of spin–orbit coupling.", "check_against_measurements": {"summary": "Against 19 measured junctions on (001), the barrier for holes missed by 0.10 eV on average, which passed narrowly. Most were measured by only one laboratory each, 17 have pure silicon as one side, and only three differ in tin, by up to 10%. The four barriers for electrons all join silicon to alloys with at most 35% germanium, so those in germanium-rich or tin alloys are unchecked, as are junctions of germanium with its tin alloys, the (110) face and the gaps.", "properties": {"barrier for holes": {"bar": "met", "least_change_taken_as_resolved": "0.2 eV"}, "barrier for electrons": {"bar": "missed, with only four measured junctions against the six needed, though those were 0.05 eV off on average", "least_change_taken_as_resolved": "0.2 eV"}}}, "limits": "The atoms are at rest and the interfaces abrupt. Each layer is taken as coherent and uniform, whether or not it could be grown so. This method's gaps are mostly too small, by up to about 0.3 eV in cubic III–V compounds, 0.5 in cubic II–VI ones and 0.9 in ZnO, so it can close a narrow gap that is really open. Against the centre of the top levels in cells of 256 atoms, in r²SCAN without spin–orbit coupling, an alloy's valence edge was mostly within 0.04 eV, but up to 0.12 too low in alloys of very unlike anions, whose highest, partly localised level lay up to 0.18 above it. The small cell also mixes the valleys, so the conduction edge can lie 0.3 eV above the cell's lowest level, and is then uncertain by about 0.1.", "definition": "A barrier is the step in energy that a carrier meets in passing from the first layer into the second, as the mean of the superlattice's two interfaces. For electrons it is the second layer's conduction edge less the first's, and for holes the first layer's valence edge less the second's.", "barriers_eV": {"HSE06": {"electrons": -0.014, "holes": 0.125}, "HSE06 with spin–orbit coupling": {"electrons": -0.014, "holes": 0.13}}, "alignment_as_calculated": "of type II, with electrons in the second layer and holes in the first, whose edges lie 0.81 eV apart, though its smaller barrier is near enough to zero for the method's error to change the type", "first_layer": {"material": "Si0.125Ge0.875", "cell": "one special quasirandom structure of 32 atoms", "unstrained_a_by_Vegards_law_A": 5.623, "mean_strain_in_plane_percent": -0.48, "strain_along_growth_axis_percent": 0.19, "mean_tensile_stress_in_plane_GPa": -0.8, "mean_bond_lengths_A": {"Ge–Ge": 2.438, "Si–Ge": 2.4, "Si–Si": 2.367}, "band_gap_eV": {"HSE06": 0.91, "HSE06 with spin–orbit coupling": 0.826}, "HSE06_valleys_above_conduction_edge_eV": {"L": [0.1, 0.08, 0.0, 0.0], "Δ": [0.11, 0.1, 0.05], "X": [0.26, 0.22, 0.17], "Γ": [0.41]}, "splitting_of_top_two_valence_bands_from_its_parents_under_this_strain_eV": 0.04, "small_cells_own_highest_level_above_the_valence_edge_eV": -0.003, "structure_before_relaxing": {"cell_A": [[7.914, 0.0, 0.0], [0.0, 11.192, 0.0], [0.0, 0.0, 7.975]], "symbols": ["Si", "Si", "Ge", "Ge", "Ge", "Ge", "Ge", "Si", "Ge", "Ge", "Ge", "Ge", "Ge", "Ge", "Ge", "Si", "Ge", "Ge", "Ge", "Ge", "Ge", "Ge", "Ge", "Ge", "Ge", "Ge", "Ge", "Ge", "Ge", "Ge", "Ge", "Ge"], "positions_A": [[0.0, 0.0, 0.997], [0.0, 1.399, 2.991], [1.978, 2.798, 2.991], [1.978, 4.197, 0.997], [0.0, 0.0, 4.984], [0.0, 1.399, 6.978], [1.978, 2.798, 6.978], [1.978, 4.197, 4.984], [0.0, 5.596, 0.997], [0.0, 6.995, 2.991], [1.978, 8.394, 2.991], [1.978, 9.793, 0.997], [0.0, 5.596, 4.984], [0.0, 6.995, 6.978], [1.978, 8.394, 6.978], [1.978, 9.793, 4.984], [3.957, 0.0, 0.997], [3.957, 1.399, 2.991], [5.935, 2.798, 2.991], [5.935, 4.197, 0.997], [3.957, 0.0, 4.984], [3.957, 1.399, 6.978], [5.935, 2.798, 6.978], [5.935, 4.197, 4.984], [3.957, 5.596, 0.997], [3.957, 6.995, 2.991], [5.935, 8.394, 2.991], [5.935, 9.793, 0.997], [3.957, 5.596, 4.984], [3.957, 6.995, 6.978], [5.935, 8.394, 6.978], [5.935, 9.793, 4.984]]}, "structure_after_relaxing": {"cell_A": [[7.914, 0.0, 0.0], [0.0, 11.192, 0.0], [0.0, 0.0, 7.967]], "symbols": ["Si", "Si", "Ge", "Ge", "Ge", "Ge", "Ge", "Si", "Ge", "Ge", "Ge", "Ge", "Ge", "Ge", "Ge", "Si", "Ge", "Ge", "Ge", "Ge", "Ge", "Ge", "Ge", "Ge", "Ge", "Ge", "Ge", "Ge", "Ge", "Ge", "Ge", "Ge"], "positions_A": [[0.006, 0.031, 1.022], [0.009, 1.375, 2.97], [1.946, 2.795, 3.01], [1.974, 4.188, 1.0], [0.028, 0.002, 4.952], [0.009, 1.373, 6.99], [1.973, 2.818, 6.947], [1.97, 4.182, 4.974], [0.005, 5.606, 0.996], [0.009, 6.992, 2.996], [1.974, 8.426, 3.011], [1.947, 9.819, 1.001], [0.028, 5.576, 4.979], [0.009, 6.992, 6.963], [1.97, 8.433, 6.949], [1.973, 9.797, 4.976], [3.952, 0.009, 0.996], [3.948, 1.397, 2.996], [5.967, 2.765, 2.988], [5.94, 4.189, 1.0], [3.93, -0.021, 4.979], [3.948, 1.397, 6.963], [5.941, 2.788, 6.97], [5.944, 4.182, 4.975], [3.952, 5.6, 1.0], [3.947, 6.998, 2.993], [5.94, 8.395, 2.988], [5.967, 9.819, 1.001], [3.929, 5.569, 4.975], [3.947, 6.999, 6.967], [5.944, 8.402, 6.972], [5.941, 9.795, 4.976]]}}, "second_layer": {"material": "Si0.25Ge0.75", "cell": "one special quasirandom structure of 32 atoms", "unstrained_a_by_Vegards_law_A": 5.596, "mean_strain_in_plane_percent": 0.0, "strain_along_growth_axis_percent": -0.17, "mean_tensile_stress_in_plane_GPa": 0.2, "mean_bond_lengths_A": {"Ge–Ge": 2.44, "Si–Ge": 2.403, "Si–Si": 2.367}, "band_gap_eV": {"HSE06": 1.021, "HSE06 with spin–orbit coupling": 0.943}, "HSE06_valleys_above_conduction_edge_eV": {"Δ": [0.02, 0.02, 0.0], "X": [0.15, 0.13, 0.08], "L": [0.09, 0.09, 0.1, 0.12], "Γ": [0.67]}, "splitting_of_top_two_valence_bands_from_its_parents_under_this_strain_eV": 0.0, "small_cells_own_highest_level_above_the_valence_edge_eV": 0.01, "structure_before_relaxing": {"cell_A": [[7.914, 0.0, 0.0], [0.0, 11.192, 0.0], [0.0, 0.0, 7.914]], "symbols": ["Ge", "Ge", "Ge", "Ge", "Ge", "Ge", "Ge", "Si", "Si", "Ge", "Ge", "Ge", "Ge", "Ge", "Ge", "Ge", "Ge", "Ge", "Ge", "Ge", "Ge", "Ge", "Si", "Ge", "Si", "Si", "Ge", "Ge", "Si", "Ge", "Si", "Si"], "positions_A": [[0.0, 0.0, 0.989], [0.0, 1.399, 2.968], [1.978, 2.798, 2.968], [1.978, 4.197, 0.989], [0.0, 0.0, 4.946], [0.0, 1.399, 6.925], [1.978, 2.798, 6.925], [1.978, 4.197, 4.946], [0.0, 5.596, 0.989], [0.0, 6.995, 2.968], [1.978, 8.394, 2.968], [1.978, 9.793, 0.989], [0.0, 5.596, 4.946], [0.0, 6.995, 6.925], [1.978, 8.394, 6.925], [1.978, 9.793, 4.946], [3.957, 0.0, 0.989], [3.957, 1.399, 2.968], [5.935, 2.798, 2.968], [5.935, 4.197, 0.989], [3.957, 0.0, 4.946], [3.957, 1.399, 6.925], [5.935, 2.798, 6.925], [5.935, 4.197, 4.946], [3.957, 5.596, 0.989], [3.957, 6.995, 2.968], [5.935, 8.394, 2.968], [5.935, 9.793, 0.989], [3.957, 5.596, 4.946], [3.957, 6.995, 6.925], [5.935, 8.394, 6.925], [5.935, 9.793, 4.946]]}, "structure_after_relaxing": {"cell_A": [[7.914, 0.0, 0.0], [0.0, 11.192, 0.0], [0.0, 0.0, 7.901]], "symbols": ["Ge", "Ge", "Ge", "Ge", "Ge", "Ge", "Ge", "Si", "Si", "Ge", "Ge", "Ge", "Ge", "Ge", "Ge", "Ge", "Ge", "Ge", "Ge", "Ge", "Ge", "Ge", "Si", "Ge", "Si", "Si", "Ge", "Ge", "Si", "Ge", "Si", "Si"], "positions_A": [[-0.005, 0.0, 0.983], [-0.003, 1.405, 2.972], [1.984, 2.832, 2.989], [1.982, 4.256, 0.987], [-0.035, -0.029, 4.943], [-0.026, 1.435, 6.905], [1.988, 2.839, 6.887], [2.009, 4.23, 4.938], [-0.012, 5.602, 0.979], [-0.006, 6.967, 2.944], [2.008, 8.352, 2.959], [1.986, 9.788, 0.987], [0.019, 5.573, 4.945], [-0.028, 6.996, 6.931], [1.983, 8.375, 6.916], [1.982, 9.781, 4.938], [3.962, 0.006, 0.98], [3.962, 1.399, 2.967], [5.933, 2.815, 2.959], [5.931, 4.227, 0.965], [3.992, -0.023, 4.947], [3.985, 1.429, 6.91], [5.928, 2.823, 6.916], [5.905, 4.203, 4.96], [3.969, 5.622, 1.004], [3.962, 6.947, 2.969], [5.904, 8.369, 2.99], [5.927, 9.759, 0.965], [3.94, 5.595, 4.92], [3.983, 6.973, 6.905], [5.93, 8.39, 6.888], [5.931, 9.753, 4.96]]}}, "superlattice_before_relaxing": {"cell_A": [[7.914, 0.0, 0.0], [0.0, 11.192, 0.0], [0.0, 0.0, 31.736]], "symbols": ["Si", "Si", "Ge", "Ge", "Ge", "Ge", "Ge", "Si", "Ge", "Ge", "Ge", "Ge", "Ge", "Ge", "Ge", "Si", "Ge", "Ge", "Ge", "Ge", "Ge", "Ge", "Ge", "Ge", "Ge", "Ge", "Ge", "Ge", "Ge", "Ge", "Ge", "Ge", "Si", "Si", "Ge", "Ge", "Ge", "Ge", "Ge", "Si", "Ge", "Ge", "Ge", "Ge", "Ge", "Ge", "Ge", "Si", "Ge", "Ge", "Ge", "Ge", "Ge", "Ge", "Ge", "Ge", "Ge", "Ge", "Ge", "Ge", "Ge", "Ge", "Ge", "Ge", "Ge", "Ge", "Ge", "Ge", "Ge", "Ge", "Ge", "Si", "Si", "Ge", "Ge", "Ge", "Ge", "Ge", "Ge", "Ge", "Ge", "Ge", "Ge", "Ge", "Ge", "Ge", "Si", "Ge", "Si", "Si", "Ge", "Ge", "Si", "Ge", "Si", "Si", "Ge", "Ge", "Ge", "Ge", "Ge", "Ge", "Ge", "Si", "Si", "Ge", "Ge", "Ge", "Ge", "Ge", "Ge", "Ge", "Ge", "Ge", "Ge", "Ge", "Ge", "Ge", "Si", "Ge", "Si", "Si", "Ge", "Ge", "Si", "Ge", "Si", "Si"], "positions_A": [[0.006, 0.031, 1.022], [0.009, 1.375, 2.97], [1.946, 2.795, 3.01], [1.974, 4.188, 1.0], [0.028, 0.002, 4.952], [0.009, 1.373, 6.99], [1.973, 2.818, 6.947], [1.97, 4.182, 4.974], [0.005, 5.606, 0.996], [0.009, 6.992, 2.996], [1.974, 8.426, 3.011], [1.947, 9.819, 1.001], [0.028, 5.576, 4.979], [0.009, 6.992, 6.963], [1.97, 8.433, 6.949], [1.973, 9.797, 4.976], [3.952, 0.009, 0.996], [3.948, 1.397, 2.996], [5.967, 2.765, 2.988], [5.94, 4.189, 1.0], [3.93, 11.171, 4.979], [3.948, 1.397, 6.963], [5.941, 2.788, 6.97], [5.944, 4.182, 4.975], [3.952, 5.6, 1.0], [3.947, 6.998, 2.993], [5.94, 8.395, 2.988], [5.967, 9.819, 1.001], [3.929, 5.569, 4.975], [3.947, 6.999, 6.967], [5.944, 8.402, 6.972], [5.941, 9.795, 4.976], [0.006, 0.031, 8.989], [0.009, 1.375, 10.937], [1.946, 2.795, 10.978], [1.974, 4.188, 8.967], [0.028, 0.002, 12.919], [0.009, 1.373, 14.957], [1.973, 2.818, 14.915], [1.97, 4.182, 12.942], [0.005, 5.606, 8.963], [0.009, 6.992, 10.964], [1.974, 8.426, 10.979], [1.947, 9.819, 8.968], [0.028, 5.576, 12.947], [0.009, 6.992, 14.93], [1.97, 8.433, 14.916], [1.973, 9.797, 12.943], [3.952, 0.009, 8.964], [3.948, 1.397, 10.963], [5.967, 2.765, 10.955], [5.94, 4.189, 8.967], [3.93, 11.171, 12.946], [3.948, 1.397, 14.93], [5.941, 2.788, 14.938], [5.944, 4.182, 12.942], [3.952, 5.6, 8.967], [3.947, 6.998, 10.96], [5.94, 8.395, 10.956], [5.967, 9.819, 8.968], [3.929, 5.569, 12.943], [3.947, 6.999, 14.934], [5.944, 8.402, 14.939], [5.941, 9.795, 12.943], [7.909, 0.0, 16.918], [7.911, 1.405, 18.906], [1.984, 2.832, 18.924], [1.982, 4.256, 16.922], [7.879, 11.163, 20.878], [7.888, 1.435, 22.839], [1.988, 2.839, 22.822], [2.009, 4.23, 20.873], [7.902, 5.602, 16.914], [7.908, 6.967, 18.878], [2.008, 8.352, 18.893], [1.986, 9.788, 16.922], [0.019, 5.573, 20.879], [7.886, 6.996, 22.865], [1.983, 8.375, 22.851], [1.982, 9.781, 20.873], [3.962, 0.006, 16.914], [3.962, 1.399, 18.902], [5.933, 2.815, 18.893], [5.931, 4.227, 16.899], [3.992, 11.169, 20.882], [3.985, 1.429, 22.844], [5.928, 2.823, 22.851], [5.905, 4.203, 20.894], [3.969, 5.622, 16.939], [3.962, 6.947, 18.903], [5.904, 8.369, 18.925], [5.927, 9.759, 16.9], [3.94, 5.595, 20.854], [3.983, 6.973, 22.84], [5.93, 8.39, 22.822], [5.931, 9.753, 20.895], [7.909, 0.0, 24.818], [7.911, 1.405, 26.807], [1.984, 2.832, 26.824], [1.982, 4.256, 24.822], [7.879, 11.163, 28.778], [7.888, 1.435, 30.74], [1.988, 2.839, 30.722], [2.009, 4.23, 28.774], [7.902, 5.602, 24.814], [7.908, 6.967, 26.779], [2.008, 8.352, 26.794], [1.986, 9.788, 24.822], [0.019, 5.573, 28.78], [7.886, 6.996, 30.766], [1.983, 8.375, 30.751], [1.982, 9.781, 28.773], [3.962, 0.006, 24.815], [3.962, 1.399, 26.802], [5.933, 2.815, 26.794], [5.931, 4.227, 24.8], [3.992, 11.169, 28.783], [3.985, 1.429, 30.745], [5.928, 2.823, 30.751], [5.905, 4.203, 28.795], [3.969, 5.622, 24.839], [3.962, 6.947, 26.804], [5.904, 8.369, 26.825], [5.927, 9.759, 24.8], [3.94, 5.595, 28.755], [3.983, 6.973, 30.74], [5.93, 8.39, 30.723], [5.931, 9.753, 28.795]]}, "superlattice_after_relaxing": {"cell_A": [[7.914, 0.0, 0.0], [0.0, 11.192, 0.0], [0.0, 0.0, 31.736]], "symbols": ["Si", "Si", "Ge", "Ge", "Ge", "Ge", "Ge", "Si", "Ge", "Ge", "Ge", "Ge", "Ge", "Ge", "Ge", "Si", "Ge", "Ge", "Ge", "Ge", "Ge", "Ge", "Ge", "Ge", "Ge", "Ge", "Ge", "Ge", "Ge", "Ge", "Ge", "Ge", "Si", "Si", "Ge", "Ge", "Ge", "Ge", "Ge", "Si", "Ge", "Ge", "Ge", "Ge", "Ge", "Ge", "Ge", "Si", "Ge", "Ge", "Ge", "Ge", "Ge", "Ge", "Ge", "Ge", "Ge", "Ge", "Ge", "Ge", "Ge", "Ge", "Ge", "Ge", "Ge", "Ge", "Ge", "Ge", "Ge", "Ge", "Ge", "Si", "Si", "Ge", "Ge", "Ge", "Ge", "Ge", "Ge", "Ge", "Ge", "Ge", "Ge", "Ge", "Ge", "Ge", "Si", "Ge", "Si", "Si", "Ge", "Ge", "Si", "Ge", "Si", "Si", "Ge", "Ge", "Ge", "Ge", "Ge", "Ge", "Ge", "Si", "Si", "Ge", "Ge", "Ge", "Ge", "Ge", "Ge", "Ge", "Ge", "Ge", "Ge", "Ge", "Ge", "Ge", "Si", "Ge", "Si", "Si", "Ge", "Ge", "Si", "Ge", "Si", "Si"], "positions_A": [[-0.006, 0.036, 1.024], [0.007, 1.369, 2.974], [1.944, 2.795, 3.002], [1.973, 4.196, 0.991], [0.029, -0.001, 4.952], [0.008, 1.373, 6.985], [1.972, 2.816, 6.943], [1.969, 4.179, 4.969], [-0.009, 5.604, 0.988], [0.009, 6.989, 2.991], [1.973, 8.429, 3.012], [1.946, 9.833, 1.01], [0.029, 5.574, 4.976], [0.008, 6.988, 6.961], [1.969, 8.427, 6.947], [1.973, 9.792, 4.979], [3.962, 0.008, 0.998], [3.948, 1.394, 2.996], [5.967, 2.757, 2.986], [5.94, 4.163, 0.985], [3.927, 11.169, 4.977], [3.948, 1.395, 6.96], [5.94, 2.788, 6.964], [5.944, 4.181, 4.966], [3.966, 5.593, 0.981], [3.947, 6.996, 2.976], [5.94, 8.393, 2.969], [5.967, 9.8, 0.962], [3.928, 5.568, 4.965], [3.947, 6.994, 6.962], [5.943, 8.399, 6.961], [5.94, 9.794, 4.961], [0.004, 0.025, 8.977], [0.008, 1.367, 10.92], [1.945, 2.786, 10.972], [1.974, 4.185, 8.965], [0.028, 0.005, 12.904], [0.011, 1.402, 14.919], [1.978, 2.844, 14.919], [1.969, 4.178, 12.93], [0.004, 5.604, 8.966], [0.008, 6.993, 10.968], [1.973, 8.427, 10.973], [1.946, 9.816, 8.962], [0.028, 5.571, 12.949], [0.012, 6.965, 14.955], [1.976, 8.406, 14.894], [1.972, 9.792, 12.938], [3.951, 0.005, 8.959], [3.948, 1.389, 10.96], [5.967, 2.756, 10.948], [5.938, 4.185, 8.964], [3.928, 11.17, 12.948], [3.945, 1.407, 14.925], [5.934, 2.806, 14.936], [5.944, 4.178, 12.929], [3.952, 5.599, 8.971], [3.947, 7.0, 10.967], [5.939, 8.398, 10.957], [5.966, 9.815, 8.961], [3.929, 5.559, 12.946], [3.944, 6.964, 14.959], [5.937, 8.37, 14.939], [5.941, 9.791, 12.954], [7.919, -0.007, 16.917], [7.911, 1.41, 18.902], [1.985, 2.831, 18.933], [1.984, 4.248, 16.93], [7.876, 11.167, 20.878], [7.888, 1.437, 22.846], [1.988, 2.841, 22.825], [2.01, 4.234, 20.878], [7.916, 5.603, 16.921], [7.908, 6.971, 18.882], [2.01, 8.35, 18.894], [1.987, 9.773, 16.911], [0.02, 5.575, 20.882], [7.887, 7.0, 22.866], [1.983, 8.38, 22.852], [1.982, 9.788, 20.87], [3.951, 0.005, 16.912], [3.962, 1.401, 18.901], [5.932, 2.823, 18.894], [5.93, 4.253, 16.913], [3.996, 11.171, 20.883], [3.986, 1.432, 22.846], [5.929, 2.824, 22.857], [5.905, 4.204, 20.902], [3.955, 5.629, 16.958], [3.961, 6.947, 18.92], [5.902, 8.37, 18.944], [5.927, 9.777, 16.937], [3.941, 5.597, 20.864], [3.985, 6.978, 22.844], [5.931, 8.393, 22.832], [5.932, 9.754, 20.908], [7.909, 0.006, 24.833], [7.911, 1.414, 26.826], [1.985, 2.841, 26.832], [1.983, 4.259, 24.825], [7.878, 11.16, 28.793], [7.886, 1.406, 30.779], [1.982, 2.813, 30.718], [2.01, 4.234, 28.786], [7.903, 5.604, 24.811], [7.909, 6.966, 26.774], [2.011, 8.35, 26.799], [1.987, 9.792, 24.828], [0.021, 5.577, 28.778], [7.884, 7.023, 30.741], [1.977, 8.401, 30.771], [1.984, 9.786, 28.776], [3.964, 0.011, 24.819], [3.964, 1.407, 26.807], [5.933, 2.826, 26.802], [5.932, 4.231, 24.802], [3.995, 11.17, 28.781], [3.988, 1.42, 30.75], [5.935, 2.804, 30.754], [5.905, 4.208, 28.81], [3.969, 5.624, 24.837], [3.963, 6.943, 26.798], [5.904, 8.365, 26.825], [5.928, 9.761, 24.807], [3.94, 5.604, 28.752], [3.986, 7.008, 30.715], [5.936, 8.42, 30.721], [5.931, 9.757, 28.786]]}, "run_times": ["r²SCAN+rVV10 relaxation of a strained layer in VASP, 2 runs (32 atoms): 1,743 to 1,791 s each on 16 vCPUs (AMD EPYC).", "r²SCAN and HSE06 levels of a strained layer in VASP, 2 runs (32 atoms): 3,009 to 3,064 s each on 16 vCPUs (Intel Xeon).", "r²SCAN levels of a strained layer, without and with spin–orbit coupling, in VASP, 2 runs (32 atoms): 705 to 1,036 s each on 16 vCPUs (Intel Xeon).", "r²SCAN relaxation of the superlattice in VASP (128 atoms): 3,169 s on 60 vCPUs (AMD EPYC)."]}